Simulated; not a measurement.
{"formula": "Ba2HoPaSb4", "space_group": "P2/m", "property": "refractive index and optical absorption", "method": {"name": "r²SCAN+rVV10 by independent particles, moved to HSE06's gap, without excitons, local fields, phonons or spin–orbit coupling", "program": "our DFT code", "known_error": "We have no test with 4f electrons held in the core, and in our tests on 54 other crystals with direct gaps over 1.2 eV, it missed the refractive index measured below the gap by 3% on average."}, "notes": ["The remaining notes are on the crystal's structure and ground state.", "Few compounds of Pa have been made, so a missing competing phase is likelier than usual.", "Ho is calculated as trivalent, with its 4f electrons held in the core, so their moment and levels are left out. Its PAW file is pslibrary's, regenerated with an added f projector that was set by agreement with VASP.", "Spin–orbit coupling, which is left out, splits the 5f bands of protactinium, and may change the band gap markedly.", "Without spin–orbit coupling, a narrow gap in r²SCAN+rVV10 of a compound of Sb, Te, Hg or Tl can be too wide as well as too narrow."], "caution": "Some of these results are doubtful; see the notes after them.", "structure": {"cell": {"a": 7.846, "b": 4.593, "c": 8.291, "beta": 108.63}, "sites": [["Ba", "1a", 0, 0, 0], ["Ba", "1e", 0.5, 0.5, 0], ["Ho", "1f", 0, 0.5, 0.5], ["Pa", "1g", 0.5, 0, 0.5], ["Sb", "2m", 0.2426, 0, 0.7092], ["Sb", "2n", 0.2683, 0.5, 0.2921]], "relaxed_in": "r²SCAN+rVV10", "starting_structure": "a calculated one from the Alexandria database"}, "values": {"refractive_index_at_long_wavelengths": 3.99, "electronic_permittivity": 15.9, "refractive_index_at_589_nm": 3.15, "refractive_index_at_589_nm_by_polarisation": {"at 3° from a": 2.79, "along b": 3.39, "nearly perpendicular to the ab plane": 3.25}, "birefringence_at_long_wavelengths": 0.291, "birefringence_at_589_nm": 0.594, "abbe_number": null, "onset_of_direct_absorption_at_1_per_μm_eV": 0.51, "onset_above_band_gap_eV": 0.16, "onset_of_direct_absorption_at_10_per_μm_eV": 1.04, "direct_absorption_at_589_nm_per_μm": 38, "efficiency_of_an_ideal_solar_cell_0.5_μm_thick_by_direct_absorption_percent": 6.8}, "ground_state": {"method": "r²SCAN+rVV10", "program": "our DFT code", "energy_above_hull_meV_per_atom": 8, "magnetic_order_without_4f_moments": "none"}, "notes_on_the_results": {"notes": ["Every transition is moved up by 0.04 eV, which makes the least direct gap 0.36 eV, as in HSE06. That is also its band gap, to within 0.02 eV.", "The transition across r²SCAN+rVV10's least direct gap, at Γ, is weak: its Kane energy 2|p|²/m is 0.16 eV, as a mean over polarisations. The first transition at that point whose mean Kane energy is 1 eV or more lies 0.65 eV higher.", "Some polarisation reaches 1 per μm at 0.45 eV, and at 0.92 eV all of them do, a spread of 0.47 eV. The first polarisation lies at 48° from c and the last at 22° from c, 70° apart.", "Up to 7 eV, the mean ε₂, smoothed by 0.1 eV, has peaks of 15 at 1.6 eV and 9.8 at 4.3 eV.", "Light of 589 nm lies above the direct gap, so the index there is the real part of a complex one, which we haven't tested and which can change fast with the wavelength. The mean index doesn't rise from 656 nm to 486, where it is 3.31 and 2.69, so it has no Abbe number.", "Sunlight (AM1.5G) offers 67.7 mA/cm² above the band gap of 0.35 eV, of which a film 500 nm thick on a mirror, with no reflection at its front, absorbs 63.2. With only the radiative loss of a perfect absorber with that gap, a film's efficiency would be 6.8%.", "With Pa, spin–orbit coupling could lower the edge by anything from almost nothing to about 1.2 eV, and no value from this spectrum is corrected for that. If p, d or f levels of Pa and Sb form a band edge, spin–orbit coupling mixes them, which can brighten a weak or forbidden transition, though not one that parity forbids, and can shrink the spread between polarisations. The 4f electrons of Ho are held in the core, so every transition from or to them is missing, and the real crystal can absorb light below these onsets. r²SCAN+rVV10 misplaces the f levels of Pa, so the transitions from or to them are unreliable.", "Spin–orbit coupling, which is left out, may take much of so narrow a gap or invert it, which would make this spectrum's edge false.", "The onsets share the error of HSE06's gap. We have no test on a narrow gap among heavy atoms with 4f electrons in the core, and in our tests on 56 compounds of Tl, Pb or Bi, HSE06 without spin–orbit coupling missed the measured gap by 0.5 eV on average, and was usually too wide.", "The remaining notes are on the crystal's structure and ground state.", "A further run in VASP shows that spin–orbit coupling may open, close or invert a gap in the ground state."]}, "run_times": {"this_property": ["Our DFT code, HSE06 single point with band energies, 2 runs (8 atoms, 54 k-points): 3.9 min (bands at 5 k-points) and 5.9 min (bands at 8 k-points) on 16 vCPUs (Intel Xeon).", "Our DFT code, r²SCAN+rVV10 single point with independent-particle optics (8 atoms, 120 k-points, 60-point k-mesh for the optics, 128 bands, k·p interpolation between the k-points): 49 s on 4 vCPUs (AMD EPYC).", "Our DFT code, r²SCAN+rVV10 single point with independent-particle optics (8 atoms, 120 k-points, 1 k-point for the optics, 39 empty bands): 31 s on 4 vCPUs (AMD EPYC).", "Together these used 2.7 vCPU-hours."]}}